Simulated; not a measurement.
{"formula": "AgC4N3", "space_group": "Ima2", "property": "relaxed structure and formation energy", "method": {"name": "r²SCAN+rVV10", "program": "dft", "known_error": "On layered crystals in our tests, it missed measured formation enthalpies by 0.08 eV per atom and volumes by 1.9% on average. Its competing phases and elements may have used any of our builds. Put on one zero, their energies agreed within 0.13 meV per atom in nine of ten, but about one magnetic run in fifty ended in another state."}, "notes": ["The hull is built from a list of measured and predicted phases of these elements, in the same method. Most of those were relaxed by a learned potential and then loosely by DFT, which in a few left the potential's cell as it was.", "In our tests the cohesive energies of 22 transition metals missed by 0.4 eV per atom on average, and a compound carries its elements' errors in proportion.", "A label such as C1 counts that element's sites, in the structure's order.", "The formation energy is relative to fcc Ag, graphite and N₂ molecules.", "Our list of phases has no other structure of this formula, so none was compared.", "The gap in r²SCAN+rVV10 is typically 20 to 30% too narrow, by our tests."], "values": {"formation_energy_eV_per_atom": 0.508, "energy_above_hull_meV_per_atom": 525, "cohesive_energy_eV_per_atom": 5.54, "band_gap_eV": 3.68, "gap_is_direct": false, "least_direct_gap_eV": 3.71, "density_g_per_cm3": 2.77, "volume_Å3_per_atom": 14.84, "magnetic_order": "none", "dimensions_of_bonding": 2, "is_polar": true, "nearest_neighbours_Å": {"C–N": 1.16, "C–C": 1.39, "Ag–N": 2.12}, "neighbours": {"Ag": "5 N (1 at 2.12, 2 at 2.23 and 2 at 2.96 Å)", "C1": "1 N at 1.16 Å and 1 C at 1.40 Å (N–C–C 179°)", "C2": "3 C (2 at 1.39 and 1 at 1.40 Å)", "C3": "1 N at 1.16 Å and 1 C at 1.39 Å (N–C–C 178°)", "N1": "1 C at 1.16 Å and 1 Ag at 2.12 Å (C–N–Ag 171°)", "N2": "1 C at 1.16 Å and 2 Ag at 2.23 and 2.96 Å"}, "shortest_distances_of_other_pairs_Å": {"Ag–C": 3.27, "Ag–Ag": 3.81}, "lowest_mixture_of_other_formulas": [{"formula": "C", "share_of_atoms": 0.5}, {"formula": "N2", "space_group": "P4_2/mnm", "share_of_atoms": 0.375, "formation_energy_eV_per_atom": -0.047, "structure_is_from": "the Materials Project"}, {"formula": "Ag", "share_of_atoms": 0.125}], "energy_above_that_mixture_meV_per_atom": 525}, "structure": {"cell": {"a": 7.872, "b": 9.461, "c": 6.375}, "sites": [["Ag", "4b", 0.25, 0.1395, 0], ["C", "4b", 0.25, 0.5525, 0.0734], ["C", "4b", 0.25, 0.6247, 0.8824], ["C", "8c", 0.0955, 0.6599, 0.789], ["N", "4b", 0.25, 0.0053, 0.7337], ["N", "8c", 0.0355, 0.1892, 0.2169]], "relaxed_in": "r²SCAN+rVV10", "before_relaxation": {"source": "a calculated one from the Materials Project", "space_group": "Ima2", "cell": {"a": 8.001, "b": 11.065, "c": 6.241}, "sites": [["Ag", "4b", 0.25, 0.1281, 0], ["C", "4b", 0.25, 0.5477, 0.07], ["C", "4b", 0.25, 0.6173, 0.8821], ["C", "8c", 0.0981, 0.6486, 0.7848], ["N", "4b", 0.25, 0.0117, 0.7253], ["N", "8c", 0.0297, 0.1745, 0.2047]]}}, "measured": ["Measured at 150 K: a = 8.058 Å, b = 9.875 Å and c = 6.269 Å (Hodgson et al., Chemical communications (Cambridge, England), 2014; COD 7115403). The relaxed volume is 4.8% smaller. In the measured cell, the relaxed fractional coordinates put every atom within 0.10 Å of its measured place."], "notes_on_the_results": {"notes": ["DFT reaches this structure both by itself and after a learned potential has taken the relaxation's first steps. No distortion of lower symmetry was looked for, except any that an order of spins or orbitals brings, so the crystal may be unstable against one.", "Through its 5 N, Ag shares edges with 2 Ag. That count leaves out C.", "The strongest bonds, judged by their lengths, form layers, and the shortest contact between those is Ag–N at 2.96 Å.", "No moments survive from a start with parallel spins.", "The band gap is indirect, from a point near k = (0.35, 0, 0) to the zone-boundary point k = (0, 0.5, 0.5). The least direct gap lies at a point near k = (0.33, 0, 0). Here k is in the reciprocal axes of the conventional cell."]}, "run_times": {"relaxation_and_ground_state": ["r²SCAN+rVV10 single point, 2 runs (16 atoms, spin-polarised): 15 s (45 k-points) and 16 s (32 k-points) on 4 vCPUs (AMD EPYC).", "r²SCAN+rVV10 relaxation, 3 runs (16 atoms): from 5 s (45 k-points, 2 steps) to 16 s (45 k-points, 10 steps) on 16 vCPUs (AMD EPYC), summing to 30 s.", "r²SCAN+rVV10 relaxation, 2 runs (16 atoms): 13 s (3×3×3 k-mesh, 6 steps) and 22 s (24 k-points, 9 steps) on 4 vCPUs (AMD EPYC).", "r²SCAN+rVV10 single point with band energies, 2 runs (16 atoms, 45 k-points): 8 s (bands at 51 k-points) and 8 s (bands at 41 k-points) on 16 vCPUs (AMD EPYC).", "r²SCAN+rVV10 single point with band energies (16 atoms, 45 k-points, bands at 22 k-points): 14 s on 4 vCPUs (AMD EPYC).", "Together these used 18 vCPU-minutes."]}}